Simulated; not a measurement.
{"formula": "CaCu4Ga8", "space_group": "I4/mmm", "property": "orbital make-up of the electronic states", "method": {"name": "r²SCAN, with Löwdin's projections of the states", "program": "our DFT code", "known_error": "In our tests on 61 crystals, our DFT code and VASP agreed within 0.05 eV on a centre and 1 point on a share nine times in ten, but another choice of orbitals often changes a share by 10 to 60% of itself, and typically moves a centre by 0.1 eV, or by 0.3 for an early metal's d and 0.7 for a metal's p."}, "notes": ["Our DFT code projects the states on free atoms' orbitals, made orthogonal by Löwdin's method, and our own script averages over energy, so counts and shares are approximate.", "A shell's centre is the mean energy of the middle 80% of its filled states, over all its element's atoms, and its marks are the means around their 10% and 90% points. Its count includes its share of the bonds, so a formally empty shell has one too.", "Energies are from the Fermi level, and states are counted down to −12 eV, or −17 for Ga 4s and Ga 4p. A shell may have gaps between its marks, so its centre is a mean and needn't be a level. Weight in a distant band can pull a mark far out, and the centre too.", "Densities of states are of both spins, and are converged to about 5%, except beside narrow peaks and in dips. Those at the Fermi level are averaged over about 0.1 eV, so beside a steep edge they take in its tail.", "The rest of the states lies in shells that aren't named, such as most elements' outer s, or in no orbital, as between the atoms. Most metals' empty p shells aren't projected on, so their neighbours' counts and shares take in part of that weight.", "The empty d shell of Ca is projected on for the shares, and not for the counts.", "The d shell of Ca is wide enough to take in part of the neighbours' states, so its weight at the Fermi level can be too high."], "structure": {"cell": {"a": 8.777, "c": 5.178}, "sites": [["Ca", "2a", 0, 0, 0], ["Cu", "8f", 0.25, 0.25, 0.25], ["Ga", "8i", 0.3466, 0, 0], ["Ga", "8j", 0.2798, 0.5, 0]], "relaxed_in": "r²SCAN", "starting_structure": "a calculated one from the Alexandria database"}, "values": {"filled_shells": {"Cu 3d": {"electrons_per_atom": 9.7, "centre_eV": -3.88, "lower_mark_eV": -5.0, "upper_mark_eV": -2.8}, "Ga 4s": {"electrons_per_atom": 1.2, "centre_eV": -6.63, "lower_mark_eV": -10.7, "upper_mark_eV": -1.4}, "Ga 4p": {"electrons_per_atom": 2.3, "centre_eV": -4.31, "lower_mark_eV": -9.2, "upper_mark_eV": -1.0}}, "states_at_the_fermi_level_per_eV_per_atom": 0.25, "mean_states_per_eV_per_atom_in_ranges_from_the_fermi_level": {"−1.5 to 0 eV": 0.29, "−0.3 to 0 eV": 0.26, "0 to 0.3 eV": 0.24, "0 to 1.5 eV": 0.29}, "shares_at_the_fermi_level_percent": {"Ga 4p": 50, "Ga 4s": 23, "Cu 3d": 11, "Ca 3d": 7, "the rest": 9}, "states_at_the_fermi_level_per_eV_per_atom_of_its_element": {"Ca 3d": 0.22, "Cu 3d": 0.091, "Ga 4s": 0.095, "Ga 4p": 0.21}}, "ground_state": {"method": "r²SCAN", "program": "our DFT code", "energy_above_hull_meV_per_atom": 51, "magnetic_order": "none"}, "notes_on_the_results": {"notes": ["Within 1.5 eV of the Fermi level the density of states, per eV and atom and averaged over about 0.1 eV, is highest (0.38) at the upper end of that range. Within 1.5 eV of the Fermi level it is lowest (0.22) at −0.30 eV."]}, "run_times": {"this_property": ["Our DFT code, r²SCAN single point with density of states, 2 runs (13 atoms, 8×8×8 k-mesh, 15×15×15 k-mesh for the density of states): 37 to 39 s each on 16 vCPUs (AMD EPYC).", "Of these, the runs added for the analysis of the shells (methods run: r²SCAN) used 9.9 vCPU-minutes.", "Of these, the runs added for the analysis of the Fermi level (methods run: r²SCAN) used 10 vCPU-minutes.", "A calculation may also rest on runs that weren't added for it."]}}